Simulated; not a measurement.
{"formula": "Pd3P2S8", "space_group": "P-3m1", "property": "phonon spectrum", "method": {"name": "harmonic phonons by finite displacements in r²SCAN+rVV10", "program": "The DFT code for the forces and phonopy 4.13 for the interpolation, with our own scripts for the force constants and sums", "known_error": "In our tests of r²SCAN on insulators without moments, the highest optical frequency at Γ, without any longitudinal shift, was typically 1.3% from the measured one (91 crystals) and the entropy at 298 K 1.2% (62), with nine in ten within about 6 and 4%, but one soft polar mode was 30% too low."}, "notes": ["The force constants are from frozen waves at 4 distinct wavevectors, on a superlattice that is at least 13 Å across.", "The LO–TO splitting is from Born charges and ε∞ found by perturbation theory with r²SCAN.", "The optical frequencies at Γ are without the shift of the longitudinal modes.", "The sums over the modes are given whether or not the crystal survives to each temperature, and leave out anharmonicity and thermal expansion.", "An instability between the calculated wavevectors could be missed, as could a weak one to a uniform strain.", "The Debye temperature is that of a Debye spectrum with the same mean frequency, and can lie far from the usual one, which rests on the sound waves.", "The dispersion's lines are in the reciprocal axes of the conventional cell, and run from Γ up to the wave that doubles the primitive cell. A point with * is interpolated, which is least sure for the lowest branches, and can make a real mode imaginary. At ζ = 0 the longitudinal modes have their shift for that direction.", "The remaining notes are on the crystal's structure and ground state.", "The gap in r²SCAN+rVV10 is typically 20 to 30% too narrow, by our tests."], "values": {"has_imaginary_modes": false, "highest_frequency_cm-1": 749, "optical_frequencies_at_gamma_cm-1": [80, 80, 85, 100, 100, 112, 112, 127, 149, 149, 187, 187, 193, 239, 239, 252, 264, 264, 267, 286, 286, 291, 311, 313, 313, 314, 314, 315, 409, 412, 480, 480, 487, 487, 711, 717], "highest_longitudinal_frequency_at_gamma_cm-1": 749, "frequencies_at_zone_boundary_cm-1": {"A": [33, 33, 48, 82, 82, 82, 82, 85, 118, 118, 128, 148, 148, 186, 187, 187, 241, 241, 256, 264, 264, 267, 285, 285, 297, 313, 313, 313, 314, 314, 315, 409, 413, 479, 479, 487, 487, 717, 748], "M": [39, 46, 57, 64, 75, 80, 98, 100, 104, 105, 119, 129, 133, 189, 213, 218, 218, 230, 248, 272, 275, 276, 288, 292, 294, 296, 298, 314, 317, 317, 324, 408, 409, 479, 480, 484, 491, 712, 714], "L": [42, 44, 57, 63, 70, 78, 91, 100, 101, 105, 119, 127, 142, 196, 213, 219, 224, 226, 246, 272, 275, 276, 288, 292, 293, 296, 298, 314, 314, 317, 322, 408, 409, 479, 479, 485, 491, 714, 717]}, "dispersion_cm-1": {"(ζ, 0, 0)": {"ζ = 0": [0, 0, 0, 80, 80, 85, 100, 100, 112, 112, 127, 149, 149, 187, 187, 193, 239, 244, 252, 264, 264, 267, 286, 288, 291, 311, 313, 314, 314, 314, 315, 409, 412, 479, 479, 487, 489, 711, 717], "ζ = 1/4*": [22, 28, 38, 75, 78, 81, 101, 103, 107, 108, 125, 136, 140, 189, 197, 203, 231, 239, 249, 269, 269, 274, 285, 289, 291, 304, 307, 314, 315, 317, 321, 408, 410, 479, 480, 485, 490, 711, 716], "ζ = 1/2": [39, 46, 57, 64, 75, 80, 98, 100, 104, 105, 119, 129, 133, 189, 213, 218, 218, 230, 248, 272, 275, 276, 288, 292, 294, 296, 298, 314, 317, 317, 324, 408, 409, 479, 480, 484, 491, 712, 714]}, "(ζ, ζ, 0)": {"ζ = 0": [0, 0, 0, 80, 80, 85, 100, 100, 112, 112, 127, 149, 149, 187, 187, 193, 239, 244, 252, 264, 264, 267, 286, 288, 291, 311, 313, 314, 314, 314, 315, 409, 412, 479, 479, 487, 489, 711, 717], "ζ = 1/3*": [48, 48, 50, 71, 71, 79, 92, 103, 103, 107, 122, 122, 131, 200, 200, 213, 228, 238, 238, 274, 275, 275, 289, 289, 296, 298, 303, 303, 319, 322, 322, 408, 408, 478, 483, 483, 490, 713, 713], "ζ = 1/2": [39, 46, 57, 64, 75, 80, 98, 100, 104, 105, 119, 129, 133, 189, 213, 218, 218, 230, 248, 272, 275, 276, 288, 292, 294, 296, 298, 314, 317, 317, 324, 408, 409, 479, 480, 484, 491, 712, 714]}, "(0, 0, ζ)": {"ζ = 0": [0, 0, 0, 80, 80, 85, 100, 100, 112, 112, 127, 149, 149, 187, 187, 193, 239, 239, 257, 264, 264, 267, 286, 286, 298, 311, 313, 313, 314, 314, 315, 409, 412, 479, 479, 487, 487, 717, 749], "ζ = 1/4*": [23, 23, 34, 79, 79, 85, 91, 91, 116, 116, 127, 149, 149, 187, 187, 190, 240, 240, 257, 264, 264, 267, 285, 285, 297, 312, 313, 313, 314, 314, 315, 409, 412, 479, 479, 487, 487, 717, 749], "ζ = 1/2": [33, 33, 48, 82, 82, 82, 82, 85, 118, 118, 128, 148, 148, 186, 187, 187, 241, 241, 256, 264, 264, 267, 285, 285, 297, 313, 313, 313, 314, 314, 315, 409, 413, 479, 479, 487, 487, 717, 748]}}, "density_of_states": {"bin_width_cm-1": 40, "percent_of_modes": [3, 12, 12, 7, 4, 9, 10, 21, 2, 0, 5, 4, 6, 0, 0, 0, 0, 4, 1]}, "mean_frequency_cm-1": 262, "mean_frequency_by_element_cm-1": {"Pd": 154, "P": 402, "S": 267}, "debye_temperature_of_the_mean_frequency_K": 502, "widest_gap_cm-1": 220, "branch_groups": [{"branches": 13, "range_cm-1": [0, 149], "kinetic_energy_percent": {"S": 48, "Pd": 47}}, {"branches": 6, "range_cm-1": [186, 257], "kinetic_energy_percent": {"S": 63, "P": 28}}, {"branches": 3, "range_cm-1": [264, 277], "kinetic_energy_percent": {"S": 91}}, {"branches": 9, "range_cm-1": [285, 324], "kinetic_energy_percent": {"S": 74, "Pd": 24}}, {"branches": 2, "range_cm-1": [408, 413], "kinetic_energy_percent": {"S": 99}}, {"branches": 4, "range_cm-1": [477, 491], "kinetic_energy_percent": {"P": 55, "S": 44}}, {"branches": 2, "range_cm-1": [711, 749], "kinetic_energy_percent": {"P": 60, "S": 40}}], "zero_point_energy_meV_per_atom": 48.7, "vibrational_free_energy_meV_per_atom": {"50 K": 48, "100 K": 45, "200 K": 30, "298 K": 6, "600 K": -107, "1000 K": -314}, "vibrational_entropy_J_per_K_mol_atoms": {"50 K": 3.4, "100 K": 9.0, "200 K": 19.3, "298 K": 27.3, "600 K": 43.2, "1000 K": 55.6}, "isochoric_heat_capacity_J_per_K_mol_atoms": {"50 K": 5.4, "100 K": 11.3, "200 K": 18.3, "298 K": 21.3, "600 K": 23.9, "1000 K": 24.5}, "isochoric_specific_heat_at_298_K_J_per_g_K": 0.433, "mean_on_site_force_constant_N_per_m": {"Pd": 210, "P": 376, "S": 175}, "rms_displacement_along_one_axis_at_298_K_Å": {"Pd": 0.114, "P": 0.118, "S": 0.133}, "rms_displacement_along_one_axis_at_0_K_Å": {"Pd": 0.041, "P": 0.049, "S": 0.056}, "rms_displacement_by_axis_at_298_K_Å": {"Pd": {"c": 0.114, "perpendicular to c": 0.114}, "P": {"c": 0.104, "perpendicular to c": 0.124}, "S": {"c": 0.122, "perpendicular to c": 0.137}}}, "structure": {"cell": {"a": 6.882, "c": 7.242}, "sites": [["Pd", "3e", 0.5, 0, 0], ["P", "2d", "1/3", "2/3", 0.3333], ["S", "2d", "1/3", "2/3", 0.5972], ["S", "6i", 0.1794, 0.8206, 0.1872]], "relaxed_in": "r²SCAN+rVV10", "starting_structure": "a measured one from the Crystallography Open Database"}, "measured": ["The measured highest Raman-active phonon that isn't an LO mode is 720 cm⁻¹, by Raman scattering, on bulk crystals (Wu et al., ACS Applied Nano Materials, 2021).", "A measured frequency includes anharmonicity, which a harmonic one leaves out, and a mode that the measurement doesn't see can lie higher."], "ground_state": {"method": "r²SCAN+rVV10", "program": "dft", "energy_above_hull_meV_per_atom": 0, "magnetic_order": "none"}, "notes_on_the_results": {"notes": ["The zone's boundary is listed only where a wave doubles the cell. The softest mode there has 62% of its kinetic energy on Pd and 32% on S, and moves the atoms mostly perpendicular to c."]}, "run_times": {"this_property": ["r²SCAN+rVV10 single point (13 atoms, 144 k-points): 20 s on 4 vCPUs (AMD EPYC).", "r²SCAN+rVV10 single point, 42 runs: from 9 s (13 atoms, 144 k-points) to 41 s (26 atoms, 72 k-points) on 16 vCPUs (AMD EPYC), summing to 19 min.", "r²SCAN DFPT permittivity and Born charges with their ground state (13 atoms, 4×4×4 k-mesh, further k-points of its own for the field's response): 11 s on 16 vCPUs (AMD EPYC).", "phonopy, phonon spectrum and thermal properties from given force constants (13 atoms): 3 s on 4 vCPUs (AMD EPYC).", "phonopy, phonon density of states from given force constants (13 atoms): 2 s on 4 vCPUs (AMD EPYC).", "phonopy, phonon dispersion from given force constants (13 atoms): 1 s on 4 vCPUs (AMD EPYC).", "Together these used 5.1 vCPU-hours."]}}